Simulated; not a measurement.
{"formula": "MgNb2O6", "space_group": "Pbcn", "property": "thermal expansion", "method": {"name": "the quasi-harmonic approximation to first order (Grüneisen's relation), by finite displacements in r²SCAN", "program": "The DFT code for the forces and stresses, with our own scripts for the phonons and their sums", "known_error": "In our test of r²SCAN on 31 insulators without moments, mostly simple and all bonded in three dimensions, the mean coefficient near 300 K was typically 9% from the measured one, and nine in ten were within 20%, while the seven whose axes were compared, all uniaxial, were typically 1 × 10⁻⁶/K off along an axis and 4 at worst, which a crystal that expands more may exceed."}, "notes": ["The phonons are frozen waves at 4 special wavevectors, in supercells of up to 72 atoms, with the crystal pulled and pushed by up to 0.8%.", "The modes and the stiffness are kept as at 0 K, so above 300 K a real crystal's coefficient usually rises further than these do.", "The full quasi-harmonic approximation, which lets the crystal soften as it swells and here, as a simplification, takes each frequency as a straight line in the strain, tends to overshoot in insulators.", "The listed modes are at the volume of 0 K, and their Grüneisen parameters are for pressure from all sides. A single mode's is less sure than a group's, above all at a low frequency.", "Left out are defects, melting and other changes of phase, and any anharmonicity beyond the modes' shift with strain.", "A mean coefficient is over the directions, and at one temperature unless a range is named. The bulk moduli are Reuss's bound. Those at 0 and 300 K are the static lattice's at those temperatures' volumes, so they have only the softening that comes from swelling. The modes are grouped by frequency, and their Grüneisen parameters are weighted by heat capacity. Those, the thermal pressures and any compliances are at the volume of 0 K with zero-point motion, and the mean coefficient is the thermal pressure over three times the modulus there.", "Wavevectors q are in the reciprocal axes of the conventional cell.", "The remaining notes are on the crystal's structure and ground state.", "In a wide-gap oxide of Ti, V, Nb, Ta, Mo or W, the gap in r²SCAN is typically 0 to 15% below the measured edge of absorption, by our tests."], "caution": "Some of these results are doubtful; see the notes after them.", "values": {"mean_linear_expansion_at_300_K_1e-6_per_K": 6.3, "expansion_by_axis_at_300_K_1e-6_per_K": {"a": 6.9, "b": 6.2, "c": 5.8}, "thermal_pressure_by_axis_at_300_K_MPa_per_K": {"a": 2.9, "b": 2.5, "c": 2.9}, "compliances_at_0_K_per_TPa": {"S11": 6.39, "S22": 6.16, "S33": 4.88, "S12": -2.34, "S13": -2.04, "S23": -0.89}, "mean_linear_expansion_by_temperature_1e-6_per_K": {"100 K": 1.9, "200 K": 4.8, "300 K": 6.3, "400 K": 7.1, "500 K": 7.6, "700 K": 8.0, "1000 K": 8.3, "1300 K": 8.4}, "mean_linear_expansion_from_300_to_1000_K_1e-6_per_K": 7.7, "fully_quasi_harmonic_expansion_at_300_K_1e-6_per_K": 6.5, "mean_gruneisen_parameter_at_300_K": 1.02, "mean_frequency_by_third_of_the_modes_cm-1": {"lowest": 188, "middle": 344, "highest": 635}, "gruneisen_parameter_by_third_of_the_modes": {"lowest": 0.7, "middle": 1.4, "highest": 1.1}, "part_of_mean_expansion_by_third_of_the_modes_1e-6_per_K": {"lowest": 1.8, "middle": 3.0, "highest": 1.5}, "thermal_pressure_at_300_K_MPa_per_K": 2.7, "zero_point_swelling_percent_of_volume": 0.72, "volume_at_300_K_Å3_per_atom": 11.47, "density_at_300_K_g_per_cm3": 4.93, "static_bulk_modulus_GPa": 149, "bulk_modulus_at_0_K_GPa": 145, "bulk_modulus_at_300_K_GPa": 143, "heat_capacity_at_constant_pressure_at_300_K_J_per_K_mol_atoms": 18.6, "specific_heat_at_300_K_J_per_g_K": 0.547, "calculated_wavevectors": [{"at": "q = (1/2, 0, 0)", "percent_of_zone": 25.0, "modes_as_cm-1_and_gruneisen_parameter": [[43, 2.4], [43, 2.4], [50, 1.0], [50, 1.0], [78, 1.5], [78, 1.5], [116, 2.1], [116, 2.1], [138, 0.2], [138, 0.2], [148, 1.9], [148, 1.9], [166, -0.1], [166, -0.1], [193, -0.15], [193, -0.15], [204, 0.53], [204, 0.53], [204, 1.61], [204, 1.61], [209, 0.7], [209, 0.7], [220, -0.66], [220, -0.66], [226, 1.13], [226, 1.13], [231, 0.44], [231, 0.44], [243, 0.77], [243, 0.77], [250, 1.01], [250, 1.01], [251, 0.29], [251, 0.29], [265, 1.23], [265, 1.23], [267, 0.56], [267, 0.56], [270, 1.47], [270, 1.47], [285, 0.88], [285, 0.88], [293, 0.55], [293, 0.55], [296, 0.72], [296, 0.72], [305, 0.83], [305, 0.83], [309, 1.39], [309, 1.39], [322, 1.26], [322, 1.26], [328, 2.35], [328, 2.35], [345, 1.82], [345, 1.82], [350, 1.02], [350, 1.02], [370, 1.58], [370, 1.58], [380, 0.75], [380, 0.75], [396, 2.05], [396, 2.05], [406, 1.02], [406, 1.02], [408, 1.82], [408, 1.82], [435, 1.13], [435, 1.13], [435, 1.39], [435, 1.39], [445, 1.29], [445, 1.29], [451, 1.02], [451, 1.02], [463, 1.36], [463, 1.36], [486, 1.33], [486, 1.33], [494, 1.53], [494, 1.53], [517, 1.61], [517, 1.61], [521, 1.15], [521, 1.15], [561, 1.31], [561, 1.31], [610, 1.33], [610, 1.33], [616, 0.99], [616, 0.99], [647, 0.87], [647, 0.87], [681, 0.82], [681, 0.82], [717, 0.67], [717, 0.67], [811, 0.67], [811, 0.67], [822, 0.68], [822, 0.68], [841, 0.78], [841, 0.78], [876, 0.64], [876, 0.64], [902, 0.65], [902, 0.65]]}, {"at": "q = (1/2, 1/2, 0)", "percent_of_zone": 25.0, "modes_as_cm-1_and_gruneisen_parameter": [[90, 1.3], [90, 1.3], [96, 0.5], [96, 0.5], [111, -0.4], [111, -0.4], [129, 0.7], [129, 0.7], [133, 0.9], [133, 0.9], [158, 1.3], [158, 1.3], [170, 0.67], [170, 0.67], [194, 0.7], [194, 0.7], [201, 2.06], [201, 2.06], [206, 0.56], [206, 0.56], [215, 0.37], [215, 0.37], [226, -0.11], [226, -0.11], [232, -0.01], [232, -0.01], [239, 0.52], [239, 0.52], [248, 0.97], [248, 0.97], [249, 0.44], [249, 0.44], [262, -0.07], [262, -0.07], [266, 0.31], [266, 0.31], [268, 1.75], [268, 1.75], [271, 1.32], [271, 1.32], [272, 1.65], [272, 1.65], [285, 0.5], [285, 0.5], [302, 0.87], [302, 0.87], [309, 2.71], [309, 2.71], [318, 1.11], [318, 1.11], [338, 1.29], [338, 1.29], [338, 0.88], [338, 0.88], [341, 2.37], [341, 2.37], [354, 1.66], [354, 1.66], [377, 1.69], [377, 1.69], [378, 1.75], [378, 1.75], [383, 1.96], [383, 1.96], [404, 0.76], [404, 0.76], [410, 0.5], [410, 0.5], [414, 1.66], [414, 1.66], [423, 1.46], [423, 1.46], [437, 1.13], [437, 1.13], [442, 1.38], [442, 1.38], [459, 1.76], [459, 1.76], [482, 1.32], [482, 1.32], [524, 1.41], [524, 1.41], [534, 0.96], [534, 0.96], [540, 1.51], [540, 1.51], [548, 1.21], [548, 1.21], [608, 1.07], [608, 1.07], [637, 1.06], [637, 1.06], [655, 1.03], [655, 1.03], [658, 0.83], [658, 0.83], [719, 0.74], [719, 0.74], [756, 0.64], [756, 0.64], [804, 0.6], [804, 0.6], [859, 0.67], [859, 0.67], [877, 0.73], [877, 0.73], [896, 0.65], [896, 0.65]]}, {"at": "q = (1/2, 0, 1/2)", "percent_of_zone": 25.0, "modes_as_cm-1_and_gruneisen_parameter": [[102, 0.2], [102, 0.2], [102, 0.2], [102, 0.2], [115, 0.2], [115, 0.2], [115, 0.2], [115, 0.2], [154, 0.7], [154, 0.7], [154, 0.7], [154, 0.7], [169, 0.4], [169, 0.4], [169, 0.4], [169, 0.4], [197, 0.52], [197, 0.52], [197, 0.52], [197, 0.52], [212, 0.48], [212, 0.48], [212, 0.48], [212, 0.48], [233, 0.67], [233, 0.67], [233, 0.67], [233, 0.67], [249, 0.54], [249, 0.54], [249, 0.54], [249, 0.54], [258, 1.08], [258, 1.08], [258, 1.08], [258, 1.08], [279, 0.06], [279, 0.06], [279, 0.06], [279, 0.06], [282, 1.5], [282, 1.5], [282, 1.5], [282, 1.5], [316, 1.53], [316, 1.53], [316, 1.53], [316, 1.53], [328, 1.77], [328, 1.77], [328, 1.77], [328, 1.77], [343, 1.69], [343, 1.69], [343, 1.69], [343, 1.69], [352, 1.5], [352, 1.5], [352, 1.5], [352, 1.5], [365, 1.21], [365, 1.21], [365, 1.21], [365, 1.21], [392, 2.05], [392, 2.05], [392, 2.05], [392, 2.05], [420, 1.37], [420, 1.37], [420, 1.37], [420, 1.37], [439, 1.22], [439, 1.22], [439, 1.22], [439, 1.22], [476, 1.23], [476, 1.23], [476, 1.23], [476, 1.23], [502, 1.28], [502, 1.28], [502, 1.28], [502, 1.28], [554, 1.31], [554, 1.31], [554, 1.31], [554, 1.31], [604, 1.21], [604, 1.21], [604, 1.21], [604, 1.21], [690, 0.69], [690, 0.69], [690, 0.69], [690, 0.69], [757, 0.65], [757, 0.65], [757, 0.65], [757, 0.65], [833, 0.66], [833, 0.66], [833, 0.66], [833, 0.66], [877, 0.73], [877, 0.73], [877, 0.73], [877, 0.73]]}, {"at": "q = (1/2, 1/2, 1/2)", "percent_of_zone": 25.0, "modes_as_cm-1_and_gruneisen_parameter": [[128, 0.5], [128, 0.5], [128, 0.5], [128, 0.5], [131, 0.5], [131, 0.5], [131, 0.5], [131, 0.5], [150, 0.8], [150, 0.8], [150, 0.8], [150, 0.8], [167, 1.0], [167, 1.0], [167, 1.0], [167, 1.0], [199, 0.19], [199, 0.19], [199, 0.19], [199, 0.19], [215, 1.26], [215, 1.26], [215, 1.26], [215, 1.26], [240, 1.06], [240, 1.06], [240, 1.06], [240, 1.06], [253, 0.67], [253, 0.67], [253, 0.67], [253, 0.67], [255, 0.44], [255, 0.44], [255, 0.44], [255, 0.44], [271, 0.46], [271, 0.46], [271, 0.46], [271, 0.46], [289, 0.92], [289, 0.92], [289, 0.92], [289, 0.92], [319, 1.82], [319, 1.82], [319, 1.82], [319, 1.82], [328, 1.56], [328, 1.56], [328, 1.56], [328, 1.56], [346, 1.68], [346, 1.68], [346, 1.68], [346, 1.68], [369, 1.13], [369, 1.13], [369, 1.13], [369, 1.13], [377, 1.2], [377, 1.2], [377, 1.2], [377, 1.2], [392, 2.09], [392, 2.09], [392, 2.09], [392, 2.09], [422, 1.61], [422, 1.61], [422, 1.61], [422, 1.61], [433, 1.62], [433, 1.62], [433, 1.62], [433, 1.62], [472, 1.2], [472, 1.2], [472, 1.2], [472, 1.2], [477, 1.06], [477, 1.06], [477, 1.06], [477, 1.06], [565, 1.23], [565, 1.23], [565, 1.23], [565, 1.23], [591, 1.23], [591, 1.23], [591, 1.23], [591, 1.23], [707, 0.75], [707, 0.75], [707, 0.75], [707, 0.75], [741, 0.72], [741, 0.72], [741, 0.72], [741, 0.72], [828, 0.62], [828, 0.62], [828, 0.62], [828, 0.62], [874, 0.7], [874, 0.7], [874, 0.7], [874, 0.7]]}]}, "measured": ["Measured: density 4.99 g/cm³ (magnocolumbite).", "Measured: density 5.04 g/cm³ (columbite).", "Measured: volume 11.31 Å³/atom (diffraction)."], "structure": {"cell": {"a": 14.218, "b": 5.716, "c": 5.028}, "sites": [["Mg", "4c", 0, 0.1655, 0.25], ["Nb", "8d", 0.1597, 0.3161, 0.748], ["O", "8d", 0.0793, 0.1154, 0.5904], ["O", "8d", 0.0958, 0.3948, 0.0714], ["O", "8d", 0.2444, 0.375, 0.4202]], "relaxed_in": "r²SCAN", "starting_structure": "a measured one from the Crystallography Open Database"}, "ground_state": {"method": "r²SCAN", "program": "dft", "energy_above_hull_meV_per_atom": 0, "magnetic_order": "none"}, "notes_on_the_results": {"notes": ["As a check, a set that samples the zone more coarsely (2 special wavevectors, in supercells of up to 72 atoms) gives a mean coefficient of 6.3 × 10⁻⁶/K and a mean Grüneisen parameter of 1.02, both at 300 K. Along an axis the two sets' coefficients differ by up to 1.4 × 10⁻⁶/K. Both sets were chosen from the lattice alone, since none of the learned potentials could guide the choice.", "In the coarser set of wavevectors, the Grüneisen parameters of the groups of modes differ by up to 0.05, and their mean frequencies by up to 2%.", "Modes with a negative Grüneisen parameter cancel under 1% of what the rest adds to the mean coefficient. In the coarser set that share is 1%.", "In DFT the crystal has no imaginary mode at the wavevectors that were calculated for these numbers, at the volume that it has at rest. But in the learned potentials PET-OMAD, PET-MAD and PET-OMat, which relax the structure in place of DFT, the crystal has imaginary modes of 56i, 55i and 52i cm⁻¹ at rest or under a slight strain. None of the distortions that DFT tried, which a separate search in learned potentials chose and which were frozen in with nothing relaxed, lowers its energy by as much as 0.3 meV per atom. If it has a very soft mode after all, so few wavevectors miss what that adds.", "A separate calculation of its harmonic spectrum, by frozen waves, found no imaginary mode at its own wavevectors."]}, "run_times": {"this_property": ["The learned potential PET-OMAD, relaxation, and quasi-harmonic phonons in supercells (36-atom unit cell): 5.4 min on 16 vCPUs (AMD EPYC).", "The learned potential PET-MAD, relaxation, and quasi-harmonic phonons in supercells (36-atom unit cell): 5.2 min on 16 vCPUs (Intel Xeon).", "The learned potential PET-OMat, relaxation, and quasi-harmonic phonons in supercells (36-atom unit cell): 5.3 min on 16 vCPUs (AMD EPYC).", "The learned potential PET-MAD, search for soft phonons and shears in small supercells, with nothing relaxed (36-atom unit cell, 8 irreducible q-points): 1.7 min on 4 vCPUs (AMD EPYC).", "The learned potential PET-OMat, search for soft phonons and shears in small supercells, with nothing relaxed (36-atom unit cell, 8 irreducible q-points): 72 s on 4 vCPUs (AMD EPYC).", "r²SCAN single point, 383 runs: from 7 s (36 atoms, 60 k-points) to 42 s (72 atoms, 18 k-points) on 16 vCPUs (AMD EPYC), summing to 2.9 h.", "Together these used 50 vCPU-hours."]}}